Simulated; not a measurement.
{"formula": "Zn3(HPO4)(SeO3)2·H2O", "space_group": "P-1", "property": "surface energy and band edges", "of": {"face": "(1 -1 0)", "termination": "O, with half a plane of O at 0.56 Å, half a plane of Se at 0.99 Å, H at 1.09 Å, half a plane of O at 1.46 Å, ZnSe at 1.62 Å, O at 1.79 Å and O at 2.07 Å beneath it as cut"}, "method": {"name": "r²SCAN on a slab, with HSE06 for the band edges that are marked so", "program": "dft", "known_error": "In our tests on ten faces, ionisation energies were on average 0.4 eV off in HSE06 and 0.8 in r²SCAN, and up to 1.1 and 1.7 too low (MgO), and seven faces' affinities 0.3 and 0.4 eV off on average, and up to 0.9 and 1.2; the surface energy is untested."}, "notes": ["The band edges are the crystal's own, and leave out the face's states in the gap.", "The cut isn't flat, but goes round some atoms.", "The slab is bare and stoichiometric. A learned potential (PET-OMat) chose its cut and starting positions, from which r²SCAN relaxed it, with its middle held. A reconstruction may have been missed.", "The remaining notes are on the crystal's structure and ground state.", "The gap in r²SCAN is typically 20 to 30% too narrow, by our tests."], "structure": {"cell": {"a": 7.856, "b": 8.049, "c": 8.827, "alpha": 66.28, "beta": 68.69, "gamma": 69.78}, "sites": [["Zn", "1a", 0, 0, 0], ["Zn", "1h", 0.5, 0.5, 0.5], ["Zn", "2i", 0.0296, 0.6649, 0.805], ["Zn", "2i", 0.1719, 0.3056, 0.5836], ["H", "2i", 0.1267, 0.9652, 0.3011], ["H", "2i", 0.1857, 0.0534, 0.4008], ["H", "2i", 0.414, 0.8911, 1.0254], ["P", "2i", 0.3165, 0.2451, 0.8868], ["Se", "2i", 0.214, 0.5683, 0.2175], ["Se", "2i", 0.3406, 0.8431, 0.6905], ["O", "2i", 0.0454, 0.44, 0.3299], ["O", "2i", 0.0604, 0.7769, 0.2354], ["O", "2i", 0.1442, 0.0793, 0.2995], ["O", "2i", 0.1452, 0.8217, 0.865], ["O", "2i", 0.1587, 0.3943, 0.9537], ["O", "2i", 0.264, 0.0571, 0.9588], ["O", "2i", 0.2729, 0.0568, 0.5511], ["O", "2i", 0.2959, 0.7026, 0.6145], ["O", "2i", 0.3098, 0.4908, 0.3855], ["O", "2i", 0.3632, 0.3063, 0.6898], ["O", "2i", 0.4927, 0.2319, 0.9386]], "relaxed_in": "r²SCAN", "starting_structure": "a measured one from the Crystallography Open Database", "slab": {"atoms": 200, "thickness_A": 22.7, "surface_cell": {"a": 8.83, "b": 11.86, "gamma": 76.7}}}, "values": {"surface_energy_J_per_m2": 0.45, "ionisation_energy_eV": 7.75, "electron_affinity_eV": 2.94, "ionisation_energy_hse06_eV": 8.7, "electron_affinity_hse06_eV": 2.54, "gap_at_face_eV": 4.48, "filled_surface_states_above_valence_top_eV": 0.33, "tensile_surface_stress_averaged_over_directions_N_per_m": 0.3, "outer_atoms_move_out_from_slab_middle_A": {"O": -0.34}}, "ground_state": {"method": "r²SCAN", "program": "dft", "energy_above_hull_meV_per_atom": 0, "magnetic_order": "none"}, "notes_on_the_results": {"notes": ["The cut breaks 9.8 Zn–O (2.05 to 2.36 Å) bonds per nm², besides 2.0 H–O (1.52 Å) contacts and 2.0 H···O (2.09 Å) hydrogen bonds, for the two new faces together."]}, "run_times": {"this_property": ["The learned potential PET-OMat, first guess at the structure, which DFT may not use (40 atoms): 20 s on 4 vCPUs (AMD EPYC).", "The learned potential PET-OMat, screening and relaxations of candidate slabs, 5 runs: from 11 s (at most 128 atoms) to 26 min (at most 128 atoms, 13 faces) on 16 vCPUs, summing to 49 min.", "r²SCAN relaxation in a fixed cell, 8 runs (cell with vacuum): from 25 s (80 atoms, 6 k-points, 7 steps) to 7.0 min (200 atoms, 4 k-points, 9 steps) on 16 vCPUs, summing to 30 min.", "r²SCAN single point, 14 runs: from 8 s (40 atoms, 36 k-points) to 4.7 min (200 atoms, 6 k-points, cell with vacuum) on 16 vCPUs, summing to 18 min.", "r²SCAN single point with band energies, 5 runs: from 9 s (40 atoms, 3×3×3 k-mesh, bands at 1 k-point) to 11 min (240 atoms, 6 k-points, bands at 14 k-points, cell with vacuum) on 16 vCPUs, summing to 24 min.", "r²SCAN single point with band energies (40 atoms, 12 k-points, bands at 1 k-point): 9 s on 4 vCPUs (AMD EPYC).", "HSE06 single point with band energies (40 atoms, 12 k-points, bands at 3 k-points): 49 s on 16 vCPUs (Intel Xeon).", "HSE06 single point, 3 runs (4 k-points, cell with vacuum): from 2.8 min (80 atoms) to 21 min (160 atoms) on 16 vCPUs, summing to 27 min.", "Together these used 40 vCPU-hours.", "These runs were for 4 cuts of its faces together."]}}